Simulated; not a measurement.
{"formula": "Ba6Mn5O16", "space_group": "Cmce", "property": "effective masses", "method": {"name": "r²SCAN+U without spin–orbit coupling or phonons, as the bare bands' conductivity masses, averaged over each edge's carriers at 300 K", "program": "The DFT code and BoltzTraP2 26.3.1"}, "notes": ["A carrier's mass is the harmonic mean over directions.", "The distance to the next band is the least at one k-point, among the states within 0.1 eV of the edge.", "The moments are held in their order, which a real crystal may have lost at 300 K. Another order, even of nearly the same energy, can halve or double a heavy mass.", "Values are capped at 50 mₑ. A heavier mass is only rough, and the interpolation's noise can make it far too light.", "These masses can depend strongly on the U, and with the same U two codes differed by a quarter in one of our tests. Real carriers in such a crystal may hop as small polarons, which are left out.", "The remaining notes are on the crystal's structure and ground state.", "In our tests on oxides, the gap in r²SCAN with a U missed measured ones by 0.5 eV on average, and was about as often too wide as too narrow.", "r²SCAN+U can choose the wrong magnetic order, or give one to a crystal that really has none."], "caution": "Some of these results are doubtful; see the notes after them.", "values": {"electron_mass_mₑ": 24, "electron_masses_by_direction_mₑ": {"along a": 12, "along c": 32, "along b": "over 50"}, "electron_density_of_states_mass_mₑ": 16, "effective_density_of_conduction_states_at_300_K_per_cm3": 1.7e+21, "distance_to_the_next_conduction_band_of_its_spin_eV": 0.0, "hole_mass_mₑ": 5.7, "hole_masses_by_direction_mₑ": {"along a": 2.0, "along b": 28, "along c": "over 50"}, "hole_density_of_states_mass_mₑ": 7.4, "effective_density_of_valence_states_at_300_K_per_cm3": 5.1e+20, "distance_to_the_next_valence_band_of_its_spin_eV": 0.0}, "structure": {"cell": {"a": 5.716, "b": 13.167, "c": 20.071}, "sites": [["Ba", "8f", 0, 0.0838, 0.322], ["Ba", "8f", 0, 0.1239, 0.8363], ["Ba", "8f", 0, 0.1452, 0.5222], ["Mn", "4a", 0, 0, 0], ["Mn", "8f", 0, 0.121, 0.0928], ["Mn", "8f", 0, 0.2543, 0.6885], ["O", "8e", 0.25, 0.2399, 0.25], ["O", "8f", 0, 0.0891, 0.1841], ["O", "8f", 0, 0.1169, 0.684], ["O", "8f", 0, 0.1451, 0.9984], ["O", "16g", 0.2164, 0.2241, 0.1151], ["O", "16g", 0.2232, 0.0183, 0.069]], "relaxed_in": "r²SCAN+U (U = 1.7 eV on Mn)", "starting_structure": "a measured one from the Crystallography Open Database"}, "ground_state": {"method": "r²SCAN+U", "program": "dft", "energy_above_hull_meV_per_atom": 0, "magnetic_order": "antiferromagnetic"}, "notes_on_the_results": {"notes": ["Electrons: 12.1 mₑ along a, 32.0 along c and 86 along b, with a harmonic mean of 23.9. Their density-of-states mass, with all bands and valleys, is 16.4 mₑ. At the edge's own wavevector, the next band of its spin lies 0.04 eV higher. Among the states within 0.1 eV of the edge, that vertical distance falls to zero.", "Holes: 2.05 mₑ along a, 28.0 along b and 440 along c, with a harmonic mean of 5.70. Their density-of-states mass, with all bands and valleys, is 7.43 mₑ. Two bands of one spin meet at the edge.", "The magnetic cell is twice as large as the crystal's primitive cell. That folds the bands, so the next band can be the same one, brought from another wavevector.", "A check of the slopes at some points suggests that the interpolation makes the electrons about 13% too heavy.", "A check of the slopes at some points suggests that the interpolation makes the holes about 12% too heavy.", "The remaining notes are on the crystal's structure and ground state.", "In rougher runs, whose k-points may differ, another magnetic order has nearly the lowest one's energy, and a gap in r²SCAN+U that is about 0.3 eV narrower."], "on_the_method": {"known_error": "We have no test on magnets or on bands as narrow as its electrons' and holes', whose masses depend strongly on the functional and the U, and whose real carriers often hop as small polarons."}}, "run_times": {"this_property": ["r²SCAN+U single point with band energies, 12 runs (108 atoms, 36 k-points, spin-polarised): from 2.0 min (bands at 2 k-points) to 9.7 min (bands at 80 k-points) on 16 vCPUs (AMD EPYC), summing to 79 min.", "BoltzTraP2, band interpolation and Boltzmann transport (108 atoms, 88 bands, 77 irreducible k-points): 8 s on 4 vCPUs (Intel Xeon).", "Together these used 21 vCPU-hours."]}}